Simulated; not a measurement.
{"formula": "NaIrH2Cl8", "space_group": "C2/m", "property": "magnetic ordering temperature, exchange couplings and magnons", "method": {"name": "r²SCAN+rVV10 fit to collinear orders' energies, with a classical Monte Carlo", "program": "The DFT code and UppASD 6.0.2", "known_error": "On insulators in our tests, it came within a quarter of the measured ordering temperature for 8 of 17, and was mostly too high."}, "notes": ["The couplings are from the energies of collinear orders, with the relaxed crystal held. 10 runs were made, in cells of up to 24 atoms. The k-meshes have 36 to 40 points.", "The Curie–Weiss temperature is much rougher than an ordering temperature, and can have the wrong sign where couplings compete.", "A coupling's neighbours are the number of such pairs that an atom of its first site has, on average.", "With the same couplings, quantum spins S would have mean-field and Curie–Weiss temperatures (S + 1)/S times as large as these classical ones.", "The values leave out spin–orbit coupling.", "The remaining notes are on the crystal's structure and ground state.", "Without a U, the gap in r²SCAN+rVV10 of a compound with moments on an open d shell can be several times too narrow.", "The magnetic orders were compared without spin–orbit coupling, which is strong on Ir, and can change which is lowest.", "r²SCAN+rVV10 can choose the wrong magnetic order, or give one to a crystal that really has none."], "caution": "Some of these results are doubtful; see the notes after them.", "values": {"neel_temperature_K": 58, "mean_field_temperature_K": 140, "curie_weiss_temperature_K": -150, "model_keeps_the_order": true, "magnon_bandwidth_meV": 37, "fastest_magnon_speed_km_per_s": 27, "mean_spins_with_what_they_induce_μB": {"Ir": 2.0}, "chief_couplings": [{"pair": "Ir–Ir", "distance_Å": 5.99, "neighbours": 4, "spins": "opposed", "J_meV": -9.4}, {"pair": "Ir–Ir", "distance_Å": 7.2, "neighbours": 2, "spins": "parallel", "J_meV": -0.7}]}, "structure": {"cell": {"a": 9.58, "b": 7.202, "c": 7.679, "beta": 92.66}, "sites": [["Na", "2a", 0, 0, 0], ["Ir", "2c", 0, 0, 0.5], ["H", "4i", 0.2876, 0, 0.8125], ["Cl", "4i", 0.2375, 0, 0.5048], ["Cl", "4i", 0.2947, 0, 0.9818], ["Cl", "8j", 0.0051, 0.2293, 0.7122]], "relaxed_in": "r²SCAN+rVV10", "starting_structure": "a calculated one from the Alexandria database"}, "ground_state": {"method": "r²SCAN+rVV10", "program": "dft", "energy_above_hull_meV_per_atom": 18, "magnetic_order": "antiferromagnetic"}, "notes_on_the_results": {"notes": ["They are fitted to E = −Σ J e·e over pairs of unit vectors, so a positive J favours parallel spins. There are 3 couplings, out to 7.7 Å, which take in those of longer bonds. Of the couplings, 1 is too small to tell from none, and taken as none. The fit misses the energies by 0.43 meV per spin, where those energies span 38 meV per spin. So large a misfit could hide weak couplings that matter, so the results are rough.", "All of one atom's couplings add up to: Ir +36.1 meV. In such a sum each counts as positive where it favours this order. In the model, parallel spins lie 37 meV per spin above this order, with the structure held.", "In the model this order is stable against every small turn, so no spiral, canting or other order lies lower.", "In one direction its order has next to no stiffness, since its layers or chains are hardly coupled or since couplings cancel, and a lone layer or chain of such spins never quite orders. So the Monte Carlo's figure is only an estimate: the temperature at which the order spreads across the finite sample that was simulated, or across one of its layers. Whether and where the real crystal orders would depend on its anisotropy and on quantum fluctuations, which are left out.", "The magnons are from linear spin-wave theory without anisotropy. The long waves' speed in the slowest direction couldn't be settled.", "The remaining notes are on the crystal's structure and ground state.", "The crystal's relaxation began in space group P-1 with 12 atoms in the primitive cell, and ended within 0.03 Å of the higher symmetry of space group C2/m.", "By the formula's charges, its Ir has four 5d electrons, and in an octahedron spin–orbit coupling usually leaves such an ion with no moment (J = 0). So the real crystal may well have no moments on Ir, and no order of them. In our tests K₂OsBr₆ and Ba₂YIrO₆ kept their moments even with the coupling, though both are really non-magnetic (Warzanowski et al., doi:10.1103/PhysRevB.108.125120, 2023; and Hammerath et al., arXiv:1707.06027, 2017)."]}, "run_times": {"this_property": ["r²SCAN+rVV10 single point, 10 runs (24 atoms, spin-polarised): from 13 s (36 k-points) to 29 s (40 k-points) on 16 vCPUs (Intel Xeon), summing to 3.7 min.", "UppASD, classical Heisenberg Monte Carlo temperature scan with the model's ground state and spin waves (2 spins and 6 couplings per cell, supercells of some thousands of spins): 27 s on 16 vCPUs (AMD EPYC).", "Together these used 66 vCPU-minutes."]}}